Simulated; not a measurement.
{"formula": "ZnSiN2", "space_group": "Pna2_1", "property": "relaxed structure and ground state", "method": {"name": "PBE", "program": "VASP 6.6.1", "in_general": "The crystal is relaxed with density functional theory in VASP, a plane-wave PAW code, using PBE, a GGA functional, with spin. DFT starts from a learned potential's guess (PET-MAD or PET-OMat) where that lies near the starting structure, and from the starting structure too where the guess goes far. A few collinear magnetic orders are tried wherever a moment survives, and the relaxation keeps the starting symmetry unless such an order lowers it. All this is at 0 K, for perfectly ordered crystals, without zero-point energy, spin–orbit coupling, a Hubbard U or long-range dispersion forces. VASP gives the energies, forces and stresses, and our own optimiser moves the atoms and the cell, with the stress corrected for the finite cutoff."}, "structure": {"cell": {"a": 5.282, "b": 6.306, "c": 5.07}, "sites": [["Zn", "4a", 0.0842, 0.1246, 0], ["Si", "4a", 0.0723, 0.6251, 0.0005], ["N", "4a", 0.0551, 0.5986, 0.346], ["N", "4a", 0.1082, 0.1521, 0.4054]], "relaxed_in": "PBE", "starting_structure": "a calculated one from the Materials Project", "before_relaxation": {"space_group": "Pna2_1", "cell": {"a": 5.239, "b": 6.252, "c": 5.025}, "sites": [["Zn", "4a", 0.0835, 0.1244, 0], ["Si", "4a", 0.0727, 0.6251, 0.0006], ["N", "4a", 0.0557, 0.5985, 0.3462], ["N", "4a", 0.108, 0.1522, 0.4054]]}}, "values": {"volume_Å3_per_atom": 10.55, "density_g_per_cm3": 4.78, "formation_energy_eV_per_atom": -0.758, "band_gap_eV": 3.21, "least_direct_gap_eV": 3.48, "magnetic_order": "none"}, "notes_on_the_results": {"notes": ["Relaxed ZnSiN₂: space group Pna2_1, 16 atoms in the primitive cell, 10.55 Å³ per atom, 4.78 g/cm³", "Neighbours: Zn has 4 N (1 at 2.05, 2 at 2.07 and 1 at 2.08 Å) [ZnN₄ tetrahedron, angles 105 to 117°]. Si has 4 N (1 at 1.75, 2 at 1.76 and 1 at 1.77 Å) [SiN₄ tetrahedron]. N1 has 2 Si at 1.75 and 1.76 Å (123° apart) and 2 Zn at 2.05 and 2.07 Å. N2 has 2 Si at 1.76 and 1.77 Å (121° apart) and 2 Zn at 2.07 and 2.08 Å. The shortest Zn–Si distance is 3.02 Å, Si–Si 3.07 Å and Zn–Zn 3.08 Å.", "Formation energy: −0.758 eV per atom, from hcp Zn (space group P6_3/mmc), Si (space group Fd-3m) and N₂ molecules.", "Magnetism: no moments survive from a start with parallel spins.", "Band gap (PBE): 3.21 eV, indirect, from the zone-boundary point k = (0, 0.5, 0.5) to Γ. The least direct gap is 3.48 eV, at Γ. Here k is in the reciprocal axes of the conventional cell."]}, "run_times": {"this_calculation": ["VASP, PBE single point, 2 runs (16 atoms): 24 s (36 k-points, spin-polarised, light settings) and 34 s (120 k-points) on 32 vCPUs.", "The learned potential PET-OMat, finite-difference Hessian to precondition DFT's relaxation (16 atoms): 5 s on 4 vCPUs (AMD EPYC).", "VASP, PBE relaxation (16 atoms, 36 k-points, 4 steps): 42 s on 32 vCPUs (Intel Xeon).", "VASP, PBE single point with band energies (16 atoms, 72 k-points, bands at 109 k-points): 64 s on 32 vCPUs (AMD EPYC).", "Together these used 88 vCPU-minutes."]}}